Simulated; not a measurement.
{"material": "amorphous SiO₂/largely crystalline HfO₂ with an oxide layer of 75% Ag and 25% Mg", "family": "dipole layers between amorphous silica and largely crystalline hafnia", "design": {"dopant": "Mg", "codopant": "Ag", "share": 75}, "added_cations_1e14_per_cm2": {"Ag": 5.44, "Mg": 1.81}, "method": "Learned potentials made this structure. NEP89 quenched the two films, and PET-MAD relaxed them, and then, with every mass set to 25 u, melted the middle of the stack at 5000 K, held it at 3200 K for 4.5 ps, cooled it to 1400 K in 9 ps and then to 100 K, and relaxed it. r²SCAN at 500 eV (PAW, Γ point, dipole correction) then relaxed it for up to 12 steps, towards 0.12 eV/Å. Atoms tagged 0 stayed where the potentials put them, and those tagged 2 moved as one body. The undoped stacks' and crystalline oxides' values were calculated beforehand in the DFT code, with the same PAW files. A threshold shift is the vacuum step of a blank, which is the same stack with a layer of HfO₂, less this stack's.", "check_against_measurements": "This method missed its check: for six elements, differences between mean shifts were 0.32 V off, where 0.25 was allowed and predicting no change gives 0.44. That supports a large change's direction, and not its size. The other quantities are unchecked. No measured shift was compared for Ag.", "limits": "There is no silicon channel, gate metal or fixed charge, and the layer was put at the interface by hand. The potentials have no explicit long-range electrostatics. PET-MAD's energies favour large dipoles more than r²SCAN's do, so it probably exaggerates differences between layers. The slab's free faces can set its gap. The melt's height is fixed by an assumed volume for each oxide, which the added thickness mostly repeats.", "note": "This is one small glass. Its step scatters from glass to glass by 0.6 to 1.2 V, depending on the layer, so only the mean of many is a prediction. A state's shares are as the DFT code divides it among the atoms, and another division would give other shares.", "zero_of_the_shifts": "The blank only adds HfO₂ to HfO₂, which should shift nothing, yet its vacuum step lies 0.26 ± 0.05 V from that of the stack with no layer, for an unknown cause. So the zero of these shifts is unsure by about that much, and those from the blank were mostly more negative than the measured ones.", "threshold_shift_of_all_cells_V": {"mean": -0.831, "standard_error": 0.078, "cells": 123, "mean_from_the_stack_with_no_layer": -0.569}, "r2SCAN": {"vacuum_step_hafnia_less_silica_eV": -1.267, "slab_gap_eV": 2.689, "highest_filled_state_shares": {"O": 0.37, "Si": 0.01, "Hf": 0.02, "Ag": 0.6, "Mg": 0.0}, "lowest_empty_state_shares": {"O": 0.35, "Si": 0.01, "Hf": 0.05, "Ag": 0.58, "Mg": 0.01}, "threshold_shift_V": 0.176, "largest_force_left_eV_per_angstrom": 0.114, "dopants": {"Ag": {"effective_coordination_number": 2.44, "oxygen_bond_angstrom": 2.186, "share_of_its_oxygens_on_Si": 0.23, "share_of_its_oxygens_on_Hf": 0.85}, "Mg": {"effective_coordination_number": 4.41, "oxygen_bond_angstrom": 2.022, "share_of_its_oxygens_on_Si": 0.1, "share_of_its_oxygens_on_Hf": 1.0}}, "Si_O_Si_bridges": 45, "oxygens_on_one_Si": 6, "O_O_bonds": 0}, "structure_from_the_learned_potentials": {"cell_angstrom": [10.5, 10.5, 29.0], "elements": "O O O Si O O Si Si O O O O O O Si O O Si Si O O O Si O O Si Si Si Si O O O Si Si O O O O O O O O O Si O Si O O O O O O Si Si Si O Si O Si O Si O O Si O Si Si O O O O O O O Hf Hf O O O Hf O O O Hf O Hf Hf O O O O Hf O Hf O O Hf O Hf O Hf O O Hf O Hf O O O O O O Hf O O O O Hf Hf Hf O O O O O Hf O Hf O O O Hf Hf Hf O O Hf O Hf O O O O O Ag O O Ag Ag Mg Mg O O O Ag Ag Ag", "tags": "0101010001001100011110011111000000101000011100110011001110000000111100112121111221111222211111112111122221221222211122112221111212112112212211211111111111111", "positions_angstrom": [[1.491, 1.993, 8.991], [2.299, 4.313, 10.411], [9.067, 2.102, 5.485], [4.263, 8.962, 12.116], [9.126, 8.83, 7.642], [1.698, 6.383, 12.063], [10.117, 4.784, 8.366], [3.852, 3.66, 6.654], [1.049, 8.034, 7.709], [5.945, 8.363, 9.443], [8.272, 7.332, 5.642], [5.706, 0.946, 8.212], [7.224, 2.124, 9.964], [0.333, 10.134, 9.115], [5.2, 6.271, 7.268], [8.322, 10.027, 5.447], [3.523, 3.583, 8.214], [0.603, 0.988, 9.894], [1.971, 4.782, 11.94], [0.509, 4.116, 12.295], [7.857, 8.158, 11.467], [2.605, 4.09, 5.741], [10.39, 8.672, 8.645], [1.452, 0.616, 11.235], [9.178, 6.05, 11.903], [8.395, 2.08, 11.088], [6.803, 9.044, 10.619], [9.682, 4.587, 11.497], [1.323, 4.971, 6.116], [8.034, 4.657, 5.839], [4.728, 7.453, 6.262], [4.507, 6.543, 8.716], [7.152, 0.854, 8.963], [3.943, 8.838, 6.558], [3.655, 8.31, 10.726], [4.949, 4.838, 6.564], [10.061, 4.689, 9.934], [9.481, 3.463, 7.662], [6.614, 1.457, 5.766], [8.233, 0.871, 7.744], [0.058, 4.29, 5.376], [7.675, 10.115, 9.82], [4.892, 7.978, 13.196], [4.359, 8.046, 9.294], [1.112, 4.947, 7.744], [1.286, 8.006, 6.097], [9.789, 1.777, 10.328], [3.533, 2.097, 10.613], [4.82, 10.1, 6.132], [6.773, 6.34, 7.529], [8.489, 3.55, 11.763], [10.017, 7.772, 9.943], [9.26, 3.594, 6.045], [5.319, 1.043, 6.621], [2.705, 3.027, 9.494], [0.82, 7.038, 14.632], [2.834, 1.249, 11.799], [9.29, 6.03, 7.727], [9.034, 8.709, 6.018], [0.013, 8.662, 5.368], [8.076, 6.075, 6.646], [2.578, 8.879, 5.708], [1.52, 6.485, 5.619], [8.101, 0.973, 6.121], [5.721, 9.692, 11.6], [1.225, 7.532, 13.112], [9.366, 7.574, 11.412], [10.338, 8.241, 12.529], [3.565, 8.89, 8.137], [4.25, 2.17, 6.225], [3.689, 0.013, 12.466], [8.159, 0.931, 12.164], [6.862, 5.444, 22.925], [5.699, 9.243, 17.282], [4.15, 5.681, 23.025], [2.378, 10.426, 14.35], [2.824, 6.617, 17.558], [0.646, 10.117, 19.502], [6.602, 10.414, 19.543], [4.267, 1.778, 23.064], [8.174, 0.329, 23.067], [2.678, 7.289, 20.165], [7.108, 3.61, 19.749], [9.228, 6.249, 19.189], [0.663, 8.064, 17.098], [6.932, 7.371, 22.239], [1.368, 3.637, 21.456], [5.229, 7.394, 23.458], [10.448, 3.561, 23.044], [8.586, 0.743, 17.945], [3.294, 9.453, 18.131], [1.197, 6.042, 16.508], [0.524, 10.202, 14.846], [1.617, 8.465, 18.767], [8.359, 1.247, 20.614], [8.516, 8.219, 18.597], [9.525, 9.151, 22.86], [5.699, 6.67, 16.149], [4.923, 9.232, 19.335], [4.839, 4.535, 18.178], [9.108, 10.016, 19.384], [7.991, 8.129, 23.632], [8.277, 6.254, 21.094], [9.14, 5.18, 22.619], [5.657, 2.027, 21.632], [3.784, 5.8, 19.293], [2.681, 2.187, 21.983], [4.86, 5.468, 21.21], [1.923, 4.393, 15.687], [2.296, 5.093, 22.462], [2.945, 0.07, 23.224], [8.449, 9.084, 21.15], [6.352, 3.949, 21.477], [3.116, 4.383, 12.985], [3.466, 9.846, 20.833], [2.452, 4.308, 19.835], [10.224, 6.84, 23.105], [4.14, 9.007, 22.694], [6.142, 4.692, 16.802], [4.483, 0.372, 16.603], [4.598, 3.728, 23.539], [5.458, 0.088, 23.185], [7.985, 3.368, 22.523], [7.179, 3.001, 17.011], [0.197, 7.406, 19.839], [7.045, 1.912, 18.659], [3.518, 9.354, 15.518], [9.352, 1.872, 22.401], [2.35, 8.677, 13.117], [0.172, 0.423, 23.012], [10.4, 5.418, 17.794], [3.191, 3.301, 14.741], [6.794, 0.188, 21.559], [7.144, 7.788, 17.093], [2.965, 1.468, 15.723], [2.843, 7.421, 22.92], [1.654, 0.291, 21.491], [5.061, 1.402, 18.257], [1.26, 6.898, 21.713], [5.765, 8.842, 21.291], [0.386, 1.898, 20.954], [10.432, 5.113, 20.971], [0.802, 8.867, 21.828], [5.68, 0.919, 15.27], [4.634, 5.992, 13.918], [5.198, 7.326, 18.967], [7.65, 5.906, 17.763], [6.836, 8.419, 14.054], [9.621, 0.408, 13.523], [4.166, 7.867, 16.676], [10.204, 8.585, 15.495], [4.938, 4.054, 15.249], [8.309, 8.339, 15.628], [2.459, 1.877, 13.251], [8.012, 1.02, 15.783], [3.489, 2.583, 19.063], [6.61, 0.832, 13.508]]}, "structure_after_r2SCAN": {"cell_angstrom": [10.5, 10.5, 29.0], "elements": "O O O Si O O Si Si O O O O O O Si O O Si Si O O O Si O O Si Si Si Si O O O Si Si O O O O O O O O O Si O Si O O O O O O Si Si Si O Si O Si O Si O O Si O Si Si O O O O O O O Hf Hf O O O Hf O O O Hf O Hf Hf O O O O Hf O Hf O O Hf O Hf O Hf O O Hf O Hf O O O O O O Hf O O O O Hf Hf Hf O O O O O Hf O Hf O O O Hf Hf Hf O O Hf O Hf O O O O O Ag O O Ag Ag Mg Mg O O O Ag Ag Ag", "tags": "0101010001001100011110011111000000101000011100110011001110000000111100112121111221111222211111112111122221221222211122112221111212112112212211211111111111111", "positions_angstrom": [[1.491, 1.993, 8.991], [2.31, 4.328, 10.442], [9.067, 2.102, 5.485], [4.386, 9.016, 12.058], [9.126, 8.83, 7.642], [1.627, 6.372, 12.175], [10.117, 4.784, 8.366], [3.852, 3.66, 6.654], [1.049, 8.034, 7.709], [5.946, 8.397, 9.4], [8.272, 7.332, 5.642], [5.706, 0.946, 8.212], [7.202, 2.093, 10.0], [0.349, 10.131, 9.113], [5.2, 6.271, 7.268], [8.322, 10.027, 5.447], [3.523, 3.583, 8.214], [0.597, 0.989, 9.895], [1.951, 4.783, 11.982], [0.496, 4.074, 12.291], [7.826, 8.101, 11.408], [2.605, 4.09, 5.741], [10.39, 8.672, 8.645], [1.416, 0.64, 11.255], [9.152, 6.009, 11.871], [8.391, 2.041, 11.109], [6.837, 9.043, 10.572], [9.672, 4.548, 11.489], [1.323, 4.971, 6.116], [8.034, 4.657, 5.839], [4.728, 7.453, 6.262], [4.507, 6.543, 8.716], [7.152, 0.854, 8.963], [3.943, 8.838, 6.558], [3.704, 8.31, 10.737], [4.949, 4.838, 6.564], [10.061, 4.656, 9.93], [9.481, 3.463, 7.662], [6.614, 1.457, 5.766], [8.233, 0.871, 7.744], [0.058, 4.29, 5.376], [7.719, 10.109, 9.792], [4.864, 8.039, 13.203], [4.365, 8.048, 9.285], [1.112, 4.947, 7.744], [1.286, 8.006, 6.097], [9.761, 1.756, 10.306], [3.509, 2.086, 10.643], [4.82, 10.1, 6.132], [6.773, 6.34, 7.529], [8.483, 3.512, 11.776], [10.026, 7.769, 9.948], [9.26, 3.594, 6.045], [5.319, 1.043, 6.621], [2.703, 3.033, 9.514], [0.637, 6.99, 14.734], [2.808, 1.231, 11.833], [9.29, 6.03, 7.727], [9.034, 8.709, 6.018], [0.013, 8.662, 5.368], [8.076, 6.075, 6.646], [2.578, 8.879, 5.708], [1.52, 6.485, 5.619], [8.101, 0.973, 6.121], [5.786, 9.751, 11.553], [1.09, 7.5, 13.235], [9.34, 7.538, 11.401], [10.235, 8.201, 12.572], [3.565, 8.89, 8.137], [4.25, 2.17, 6.225], [3.638, -0.056, 12.437], [8.18, 0.899, 12.2], [6.785, 5.499, 23.071], [5.652, 9.308, 17.424], [4.073, 5.736, 23.171], [2.334, 10.399, 14.426], [2.723, 6.632, 17.701], [0.572, 10.154, 19.632], [6.528, 10.486, 19.689], [4.19, 1.833, 23.21], [8.097, 0.384, 23.213], [2.58, 7.326, 20.302], [7.036, 3.657, 19.901], [9.141, 6.302, 19.325], [0.59, 8.088, 17.208], [6.855, 7.426, 22.384], [1.291, 3.692, 21.602], [5.152, 7.449, 23.604], [10.371, 3.616, 23.19], [8.522, 0.809, 18.114], [3.216, 9.471, 18.252], [1.107, 6.056, 16.63], [0.487, 10.254, 15.005], [1.528, 8.494, 18.889], [8.297, 1.289, 20.766], [8.431, 8.273, 18.724], [9.448, 9.206, 23.006], [5.61, 6.735, 16.273], [4.838, 9.313, 19.472], [4.785, 4.604, 18.318], [9.038, 10.063, 19.537], [7.914, 8.184, 23.777], [8.2, 6.309, 21.24], [9.063, 5.236, 22.764], [5.58, 2.083, 21.777], [3.709, 5.851, 19.437], [2.604, 2.243, 22.128], [4.784, 5.523, 21.356], [1.869, 4.437, 15.764], [2.219, 5.149, 22.608], [2.868, 0.125, 23.37], [8.372, 9.14, 21.295], [6.275, 4.005, 21.622], [3.085, 4.373, 13.031], [3.386, 9.901, 20.973], [2.397, 4.346, 19.978], [10.146, 6.896, 23.25], [4.063, 9.063, 22.84], [6.064, 4.755, 16.922], [4.464, 0.421, 16.668], [4.52, 3.783, 23.685], [5.381, 0.144, 23.33], [7.908, 3.423, 22.669], [7.078, 3.049, 17.15], [0.094, 7.471, 19.979], [6.966, 1.967, 18.796], [3.499, 9.387, 15.631], [9.275, 1.928, 22.547], [2.158, 8.67, 13.34], [0.096, 0.478, 23.158], [10.328, 5.46, 17.936], [3.131, 3.334, 14.817], [6.717, 0.243, 21.704], [7.072, 7.844, 17.22], [2.963, 1.509, 15.778], [2.766, 7.476, 23.066], [1.577, 0.347, 21.637], [4.979, 1.424, 18.368], [1.183, 6.954, 21.859], [5.688, 8.897, 21.437], [0.31, 1.952, 21.103], [10.357, 5.166, 21.111], [0.725, 8.922, 21.973], [5.718, 0.928, 15.363], [4.571, 6.053, 14.017], [5.096, 7.403, 19.09], [7.567, 5.957, 17.884], [6.718, 8.486, 14.214], [9.62, 0.433, 13.625], [4.083, 7.922, 16.869], [10.135, 8.62, 15.618], [4.853, 4.101, 15.363], [8.228, 8.391, 15.741], [2.472, 1.837, 13.299], [8.088, 1.069, 15.936], [3.433, 2.651, 19.153], [6.72, 0.876, 13.642]]}, "run_times": ["melt and quench of 2 cells with the learned potential PET-MAD, 64 runs (157 atoms): 2,581 to 6,597 s each on 4 vCPUs (AMD EPYC, Intel Xeon).", "r²SCAN relaxation, 125 runs (157 atoms): 120 to 1,118 s each on 16 vCPUs (AMD EPYC, Intel Xeon).", "HSE06 single point, 4 runs (157 atoms): 373 to 488 s each on 16 vCPUs (AMD EPYC)."]}